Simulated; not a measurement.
{"formula": "Sr3AlSb3", "space_group": "Cmce", "property": "point defect", "of": {"defect": "interstitial Sb"}, "method": {"name": "r²SCAN+rVV10 supercell at one k-point, searched from several starting structures in PBEsol, corrected for its size, and set against HSE06's band edges", "program": "VASP 6.6.1, with our DFT code for the band edges and the permittivity, and pydefect 0.10.1 for the correction", "known_error": "This sort of defect wasn't checked systematically, but donors' levels deeper than 0.1 eV were 0.4 eV from measured ones on average, and anion vacancies' 0.6 eV; formation energies were 0.5 eV off for Schottky and Frenkel pairs, nearly all in halides, and a like calculation of neutral oxygen vacancies was 0.8 eV off."}, "notes": ["Charges from +3 to −3 were calculated, in a supercell of 56 atoms whose images lie 10.8 Å apart. There, at one k-point, VASP relaxed 23 defect structures with PBEsol, and then, with r²SCAN+rVV10, the best at each charge that the defect held. A relaxation stops, often at its first step in the second functional, once it is predicted to gain under 4 meV more in the first or 8 meV in the second, and that gain is counted. One that runs out of steps may have up to 50 meV left. The size correction (after Kumagai and Oba) uses a static permittivity of 15.0 to 16.7 by axis.", "Each charge's spin was chosen in PBEsol, at a k-point that splits degenerate levels, so a higher one may be the true one. Only a few of its possible places were calculated, so a lower one may have been missed. Only the nearest neighbours are listed, so longer bonds may be left out.", "The remaining notes are on the crystal's structure and ground state.", "Without spin–orbit coupling, a narrow gap in r²SCAN+rVV10 of a compound of Sb, Te, Hg or Tl can be too wide as well as too narrow.", "With spin–orbit coupling a gap in r²SCAN+rVV10 is usually too narrow, so it needn't be nearer the real one than the gap without."], "caution": "The crystal's structure or ground state is in some doubt; see the notes after the results.", "structure": {"cell": {"a": 20.421, "b": 6.906, "c": 13.524}, "sites": [["Sr", "8f", 0, 0.1888, 0.1466], ["Sr", "16g", 0.1758, 0.1968, 0.8703], ["Al", "8d", 0.4138, 0, 0], ["Sb", "8f", 0, 0.2125, 0.3929], ["Sb", "16g", 0.1605, 0.2115, 0.6223]], "relaxed_in": "r²SCAN+rVV10", "starting_structure": "a calculated one from the Materials Project"}, "values": {"host_band_gap_eV": 1.02, "stable_charges": [1, -1], "transition_levels": [{"charges": "+1/-1", "above_valence_band_eV": 0.63, "below_conduction_band_eV": 0.4}], "formation_energy_with_fermi_level_at_valence_band_top_eV": {"+3": 1.72, "+2": 1.5, "+1": 1.43, "0": 2.19, "-1": 2.68}, "formation_energy_with_fermi_level_in_mid_gap_eV": 1.94, "growth_for_these_energies": {"favours_the_defect": "most", "chemical_potentials_from_elements_at_0_K_eV": {"Sb": -0.15}, "in_equilibrium_with": ["solid Sr₂Sb₃ from the Materials Project", "solid Sr₅Al₂Sb₆ from the Materials Project"]}, "opposite_growth": {"chemical_potentials_from_elements_at_0_K_eV": {"Sb": -1.0}, "in_equilibrium_with": ["elemental Al", "solid Sr₁₁AlSb₉ (structure by analogy)"], "adds_to_formation_energy_eV": 0.85}, "capture_of_a_carrier": {"charge_before": 0, "captures": "electron", "zero_phonon_line_eV": 0.53, "relaxation_energy_eV": 0.54, "mean_phonon_energy_meV": 12, "huang_rhys_factor": 45.7, "classical_barrier_to_nonradiative_capture_eV": 0.0, "emission_peak_if_radiative_eV": null, "emission_width_at_300_K_eV": null}}, "ground_state": {"method": "r²SCAN+rVV10", "program": "our DFT code", "energy_above_hull_meV_per_atom": 0, "magnetic_order": "none"}, "notes_on_the_results": {"notes": ["Aligned by the mean electrostatic potential, HSE06's valence-band top lies 0.18 eV below r²SCAN+rVV10's, and its conduction-band bottom 0.07 eV above r²SCAN+rVV10's, whose gap is 0.77 eV with the supercell's settings. These values leave out spin–orbit coupling, which narrows the ground state's gap by 0.18 eV. Unless it is said below, a deep level stays put while those edges move, so its depth changes by that edge's shift.", "The level (+1/−1) takes more than one electron at once (negative U), and there the charge 0 lies 0.13 eV higher.", "At a charge of −1, it has 1 Al at 2.52 Å, 1 Sb at 2.84 Å and 3 Sr at 3.10 Å, and one Sb atom has moved 0.9 Å away from it. At a charge of +1, it has 3 Sb at 2.90 to 3.10 Å, 3 Sr at 3.12 to 3.32 Å and 1 Al at 3.18 Å, and one Sr atom has moved 0.8 Å away from it.", "At a charge of +3 it or the atoms near it can rearrange, but the best such structure that was found misses being stable by 0.29 eV where it comes nearest: it has 3 Sb at 2.80 to 2.98 Å and 3 Sr at 3.08 to 3.35 Å.", "At a charge of 0 the defect can capture an electron from the conduction-band bottom, which frees 0.53 eV. The atoms then move, by 10.1 amu^½ Å in mass-weighted distance, and give 0.54 eV to phonons, which is more than that, so it gives off no light. Of that relaxation, 0.07 eV is the correction for the cell's size, mostly for the ions' polarisation beyond it. The motion and its forces are only those within the cell. By the forces that set off that motion, the phonons' mean energy is 12 meV, and so the Huang–Rhys factor is 46. The two states' parabolas cross 0.00 eV up, which is the classical barrier to capture without light. Any error in HSE06's gap passes into these energies. This capture is at the level (0/−1), 0.50 eV above the valence-band top and 0.53 eV below the conduction-band bottom. That isn't among the levels above, since the state at a charge of 0 misses being stable by 0.13 eV where it comes nearest. In that state, with one unpaired electron and 58% of the atoms' spin on three Sb, it has 1 Al at 2.65 Å, 2 Sb at 2.92 to 2.99 Å and 4 Sr at 3.09 to 3.41 Å. Stiff modes rule the phonons' mean energy, so the Huang–Rhys factor is a lower bound. In our tests in GaN, this method's emission peaks were 0.15 to 0.9 eV too low.", "The remaining notes are on the crystal's structure and ground state.", "The ground state's band edges weren't searched for again with spin–orbit coupling, so its gap with that may be too wide."]}, "run_times": {"this_property": ["Our DFT code, r²SCAN single point (28 atoms, 12 k-points): 20 s on 4 vCPUs (Intel Xeon).", "Our DFT code, r²SCAN single point (28 atoms, 48 k-points): 72 s on 16 vCPUs (Intel Xeon).", "Our DFT code, r²SCAN single point with band energies, 3 runs (28 atoms): from 20 s (45 k-points, bands at 4 k-points) to 64 s (45 k-points, bands at 49 k-points) on 16 vCPUs (Intel Xeon), summing to 1.9 min.", "Our DFT code, HSE06 single point (28 atoms, 6 k-points): 78 s on 32 vCPUs (Intel Xeon).", "Our DFT code, r²SCAN DFPT Γ-point phonons, permittivity and Born charges with their ground state (28 atoms, 45 k-points, 128-point k-mesh for the field's response in a reduced basis): 33 min on 32 vCPUs (Intel Xeon).", "pydefect, finite-size charge corrections, 28 runs: 2 to 3 s each on 4 vCPUs (AMD EPYC), summing to 64 s.", "Its runs, timed or not, include those on the perfect crystal, and any on an element, but not those behind its hull of competing phases."]}}